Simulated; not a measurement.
{"formula": "Ti3NbV2(PO4)6", "space_group": "R3", "property": "Bader charges", "method": {"name": "r²SCAN+U (U = 1.4 eV on Ti and 1 eV on V), with Bader's analysis of the density", "program": "our DFT code", "known_error": "In our tests on over 100 crystals, our DFT code's and VASP's mean charges of an element differed by 0.01 e in the median, and by about 0.3 e at most, in perchlorates, where our DFT code's match a calculation with all the electrons."}, "notes": ["Sites are numbered by element in the order of the structure's list, and are given only where an element's atoms differ by 0.05 e or more.", "A Bader charge is not an oxidation state: in a salt it's usually smaller, and in an alloy it also counts how the atoms share the space.", "Our own script averages the atoms' charges, and gives any maximum of the density on a bond between two like atoms of a non-metal or metalloid to those atoms.", "The remaining notes are on the crystal's structure and ground state.", "In our tests on oxides, the gap in r²SCAN with a U missed measured ones by 0.5 eV on average, and was about as often too wide as too narrow.", "r²SCAN+U can choose the wrong magnetic order, or give one to a crystal that really has none."], "caution": "The crystal's structure or ground state is in some doubt; see the notes after the results.", "structure": {"cell": {"a": 8.713, "c": 20.667}, "sites": [["Ti", "3a", 0, 0, 0], ["Ti", "3a", 0, 0, 0.2133], ["Ti", "3a", 0, 0, 0.4976], ["Nb", "3a", 0, 0, 0.7119], ["V", "3a", 0, 0, 0.3564], ["V", "3a", 0, 0, 0.8581], ["P", "9b", -0.0004, 0.7029, 0.6033], ["P", "9b", 0.0008, 0.294, 0.1062], ["O", "9b", 0.01, 0.8166, 0.6639], ["O", "9b", -0.001, 0.2002, 0.1679], ["O", "9b", 0.0215, 0.8327, 0.2816], ["O", "9b", 0.0126, 0.18, 0.7786], ["O", "9b", 0.1417, 0.4616, 0.7121], ["O", "9b", 0.1397, 0.6744, 0.2106], ["O", "9b", 0.1647, 0.6834, 0.5987], ["O", "9b", 0.1633, 0.4808, 0.0984]], "relaxed_in": "r²SCAN+U (U = 1.4 eV on Ti and 1 eV on V)", "starting_structure": "a calculated one from the Materials Project"}, "values": {"mean_charges_e": {"Ti": 2.18, "Nb": 2.92, "V": 1.63, "P": 3.9, "O": -1.51}, "charges_of_unlike_sites_e": {"O1": -1.4, "O2": -1.52, "O3": -1.54, "O4": -1.48, "O5": -1.52, "O6": -1.52, "O7": -1.53, "O8": -1.53}, "mean_basin_volumes_Å3": {"Ti": 8.0, "Nb": 9.1, "V": 12.0, "P": 2.8, "O": 15.5}}, "ground_state": {"method": "r²SCAN+U", "program": "our DFT code", "energy_above_hull_meV_per_atom": 23, "magnetic_order": "antiferromagnetic", "kind_of_order_is_decided_in_this_method": false}, "notes_on_the_results": {"notes": ["The remaining notes are on the crystal's structure and ground state.", "The magnetic order is undecided, since the states that were compared may fill their orbitals differently.", "The pattern of the opposed spins is in doubt, since the order that was lowest in rougher runs seems to lack a change of structure by which the ground state gained.", "Against the structure on which the magnetic orders were first compared, the lowest one's relaxation shifts atoms by up to 0.13 Å."]}, "run_times": {"this_property": ["Our DFT code, r²SCAN+U single point with Bader charges (72 atoms, 60 k-points, spin-polarised): 13 min on 16 vCPUs (AMD EPYC)."]}}